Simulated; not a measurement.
{"formula": "Ba4N2F", "space_group": "R-3m", "property": "optical response and colour of a metal", "method": {"name": "r²SCAN+rVV10", "program": "dft", "known_error": "In our tests on 21 metals, its reflectance near 633 nm missed the measured one by 4 percentage points in the median, but by 19 to 28 in copper, TiN and AuAl₂, and in an earlier test by 38 in VN."}, "notes": ["The spectrum is that of independent particles, without local fields or spin–orbit coupling. The free electrons' damping isn't calculated, but taken as 0.1 eV. The transitions between bands are smeared by 0.1 eV, and their lifetimes, which would smooth peaks and dips, are left out.", "A reflectance is a flat surface's at normal incidence, and the colour is that of its mirror reflection in daylight. They and ε are means over polarisations. The film is free-standing and has that mean ε, and the sunlight is AM1.5G. The sphere is far smaller than the wavelength, and a value for a range is a mean over photon energy.", "Local fields would change ε most for light polarised perpendicular to its layers.", "The lowest plasmon is taken as the first energy at which ε₁ rises through zero with an ε₂ under 2, or under 5 if that zero is sharp. The strongest peak of energy loss can lie far higher."], "structure": {"cell": {"a": 3.966, "c": 42.612}, "sites": [["Ba", "6c", 0, 0, 0.1118], ["Ba", "6c", 0, 0, 0.2918], ["N", "6c", 0, 0, 0.4105], ["F", "3a", 0, 0, 0]], "relaxed_in": "r²SCAN+rVV10", "starting_structure": "a guess, made by putting other elements into another crystal's structure, and relaxing or resizing it with learned potentials"}, "values": {"unscreened_plasma_energy_of_free_electrons_eV": 1.72, "least_unscreened_plasma_energy_over_polarisations_eV": 0.64, "polarisation_of_plasmon_and_onset": "across c", "lowest_plasmon_eV": 0.94, "interband_onset_eV": null, "width_of_clear_window_above_plasmon_eV": 0.72, "reflectance_percent": {"450 nm": 26, "550 nm": 25, "633 nm": 24, "650 nm": 23}, "permittivity_at_633_nm": {"ε1": 7.6, "ε2": 3.1}, "interband_ε2": {"0.5 eV": 8.0, "0.75 eV": 2.0, "1 eV": 0.77, "1.25 eV": 0.4, "1.5 eV": 0.37, "2 eV": 3.4, "3 eV": 5.8, "5 eV": 3.2}, "colour_CIELAB": {"L*": 57, "a*": -1, "b*": -2, "C*": 2}, "sunlight_absorbed_by_an_opaque_piece_percent": 77, "daylight_through_a_10_nm_film_percent": 61, "width_of_hyperbolic_range_eV": 0.04, "absorption_of_a_small_sphere_in_water_um2_per_um3": {"400 to 700 nm": 10, "700 to 1350 nm": 2.3}, "mean_interband_ε2_from_800_to_2500_nm": 1.5}, "ground_state": {"method": "r²SCAN+rVV10", "program": "dft", "energy_above_hull_meV_per_atom": 0, "magnetic_order": "none"}, "notes_on_the_results": {"notes": ["The free electrons' plasma energy is 1.72 eV (2.1 across c and 0.6 along c). The plasmon is given for light polarised across c, where the crystal conducts best. With the transitions between bands, the lowest plasmon lies at 0.94 eV, where that polarisation's ε₁ rises through zero and ε₂, with the free electrons' part, is 1.5. By axis, the lowest plasmons are: 0.94 eV across c and none under 8 eV (a zero at 0.13 eV is too damped) along c.", "Up to 8 eV, the mean ε₂ of the transitions between bands has local peaks of 12 at 0.4 eV, 7.5 at 3.2 eV, 4.1 at 5.8 eV and 3.8 at 7.3 eV. For light polarised across c, the ε₂ of the transitions between bands is already over 1 at 0.3 eV, the lowest energy that is looked at, so no onset is given. But it falls under 1 higher up. Counting only energies below 5 eV, it stays there longest from 0.94 eV, and that stretch ends at 1.66 eV. It stays under 1 from the plasmon up to 1.66 eV, which is a clear window of 0.72 eV.", "At 633 nm, by axis, ε is 6.0 + 2.5i across c and 11 + 4.4i along c. Depending on the polarisation, it reflects 20% across c and 31% along c, a contrast of 11 points.", "Between 0.5 and 5 eV, a small sphere of it in water absorbs with its most prominent peak at 0.76 eV, where its cross-section for each volume is 24 μm² per μm³ and ε is −3.2 + 2.4i for the polarisation that absorbs most. By 5 eV that cross-section has risen further, to 39. The sphere's plasmon needs ε₁ near −3.5 and a small ε₂.", "From 0.3 eV, the lowest energy that is looked at, to 0.94 eV, ε₁ is negative for one polarisation and positive for another, and that is the widest of several such stretches. But to count as hyperbolic it has to be larger in size than ε₂ in both, and no such range is 0.05 eV wide. Within that stretch it comes nearest at 0.30 eV, where ε is −28 + 22i across c and 13 + 8.9i along c."]}, "run_times": {"this_property": ["r²SCAN+rVV10 single point with independent-particle optics (7 atoms, 361 k-points, 74 empty bands, k·p interpolation between the k-points): 51 min on 4 vCPUs (AMD EPYC)."]}}